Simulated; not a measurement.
{"formula": "Cs2TcClF5", "space_group": "I4mm", "property": "refractive index and optical absorption", "method": {"name": "r²SCAN by independent particles, moved to HSE06's gap, without excitons, local fields, phonons or spin–orbit coupling", "program": "dft", "known_error": "We have no test on magnets, and in our tests on 54 other crystals with direct gaps over 1.2 eV, it missed the refractive index measured below the gap by 3% on average."}, "notes": ["In a magnet one shift for all transitions is crude, and those within an ion's own shell, which colour many such crystals, are missing.", "The onsets share the error of HSE06's gap. In our one test on a magnet of a 4d or 5d metal HSE06's gap was about 2 eV wider than the measured one, and in 44 magnetic insulators of 3d metals it missed by 0.7 eV on average.", "The remaining notes are on the crystal's structure and ground state.", "r²SCAN can choose the wrong magnetic order, or give one to a crystal that really has none."], "caution": "The crystal's structure or ground state is in some doubt; see the notes after the results.", "structure": {"cell": {"a": 6.862, "c": 8.594}, "sites": [["Cs", "4b", 0, 0.5, 0], ["Tc", "2a", 0, 0, 0.2448], ["Cl", "2a", 0, 0, 0.9697], ["F", "2a", 0, 0, 0.4697], ["F", "8c", 0.2005, 0.2005, 0.2476]], "relaxed_in": "r²SCAN", "starting_structure": "a calculated one from the Alexandria database"}, "values": {"refractive_index_at_long_wavelengths": 1.58, "electronic_permittivity": 2.49, "refractive_index_at_589_nm": 1.59, "refractive_index_at_589_nm_by_polarisation": {"across c": 1.57, "along c": 1.64}, "birefringence_at_long_wavelengths": 0.058, "birefringence_at_589_nm": 0.065, "abbe_number": 51, "onset_of_direct_absorption_at_1_per_μm_eV": 4.3, "onset_above_band_gap_eV": 0.08, "onset_of_direct_absorption_at_10_per_μm_eV": 5.8, "direct_absorption_at_589_nm_per_μm": 0, "efficiency_of_an_ideal_solar_cell_0.5_μm_thick_by_direct_absorption_percent": 0.0}, "ground_state": {"method": "r²SCAN", "program": "dft", "energy_above_hull_meV_per_atom": 27, "magnetic_order": "antiferromagnetic"}, "notes_on_the_results": {"notes": ["Every transition is moved up by 1.53 eV, which makes the least direct gap 4.24 eV, as in HSE06. The band gap in HSE06 is 4.22 eV, and without phonons nothing is absorbed between the two.", "The transition across r²SCAN's least direct gap is forbidden or nearly so: its Kane energy 2|p|²/m is under 0.01 eV. No transition at that point up to 3.0 eV higher has a mean Kane energy of 1 eV.", "The polarisations' onsets lie close together: their spread, from where one reaches 1 per μm to where all do, is 0.01 eV.", "Up to 11 eV, the mean ε₂, smoothed by 0.1 eV, has 8 peaks, of which the lowest in energy and the most prominent are 0.91 at 5.9 eV, 3.1 at 8.0 eV, 2.3 at 8.8 eV and 2.9 at 10.1 eV.", "The remaining notes are on the crystal's structure and ground state.", "Without a U, the gap in r²SCAN of a compound with moments on an open d shell can be several times too narrow."]}, "run_times": {"this_property": ["HSE06 single point with band energies (18 atoms, 3×3×3 k-mesh, bands at 5 k-points, spin-polarised): 34 s on 16 vCPUs (Intel Xeon).", "r²SCAN single point with independent-particle optics (18 atoms, 96 k-points, 48-point k-mesh for the optics, 161 bands, k·p interpolation between the k-points, spin-polarised): 37 s on 16 vCPUs (Intel Xeon).", "r²SCAN single point with independent-particle optics (18 atoms, 96 k-points, 1 k-point for the optics, 45 empty bands, spin-polarised): 19 s on 16 vCPUs (Intel Xeon).", "Together these used 24 vCPU-minutes."]}}